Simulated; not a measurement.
{"formula": "BaMgSn6", "space_group": "P4/mmm", "property": "plasma frequency and Fermi velocity", "method": {"name": "r²SCAN", "program": "The DFT code and BoltzTraP2 26.3.1", "known_error": "In our tests on 28 metals, its plasma frequencies missed the measured ones by 13% in the median and were mostly too high, most of all in the magnets Fe and FeSn, at 1.7 and 2.6 times the measured."}, "notes": ["BoltzTraP2 interpolated the bands from 531 irreducible k-points. The sums over the Fermi surface are at 300 K, without spin–orbit coupling. The plasma frequency is Drude's, unscreened. All electrons are taken to have one mean free path λ, which isn't calculated. Correlations that make electrons heavier are left out.", "The remaining notes are on the crystal's structure and ground state.", "r²SCAN puts grey tin, the reference for Sn, about 0.1 eV per atom too far below white tin, the metal (against the real difference in Mehl et al., arXiv:2010.07168). So a metal's formation energy can be about 0.1 eV too high for each Sn atom, as our fit to measured intermetallics also finds, with a wide scatter. That changes its energy above the hull only where elemental Sn is a competing phase."], "structure": {"cell": {"a": 5.708, "c": 7.628}, "sites": [["Ba", "1a", 0, 0, 0], ["Mg", "1b", 0, 0, 0.5], ["Sn", "2h", 0.5, 0.5, 0.1927], ["Sn", "4i", 0, 0.5, 0.3118]], "relaxed_in": "r²SCAN", "starting_structure": "a calculated one from the Alexandria database"}, "values": {"plasma_frequency_eV": 5.3, "rms_fermi_velocity_1e5_m_per_s": 7.76, "resistivity_times_mean_free_path_1e-16_ohm_m2": 15.2, "lowest_plasma_frequency_eV": 1.79, "highest_plasma_frequency_eV": 6.37, "resistivity_times_mean_free_path_along_best_axis_1e-16_ohm_m2": 10.8, "resistivity_times_mean_free_path_along_worst_axis_1e-16_ohm_m2": 86.2}, "ground_state": {"method": "r²SCAN", "program": "dft", "energy_above_hull_meV_per_atom": 138, "magnetic_order": "none"}, "notes_on_the_results": {"notes": ["The plasma frequency is 6.37 eV in the ab plane and 1.79 along c, with a root mean square of 5.30. On their own k-mesh, these sums have 0.56 states per eV and atom at the Fermi level.", "The resistivity times λ is 10.8 × 10⁻¹⁶ Ω m² in the ab plane and 86.2 along c, with a harmonic mean of 15.2."]}, "run_times": {"this_property": ["r²SCAN single point with band energies (8 atoms, 245 k-points, bands at 40 k-points): 17 s on 4 vCPUs (Intel Xeon).", "r²SCAN single point with band energies, 6 runs (8 atoms, 245 k-points): from 7 s to 23 s (both of those: bands at 320 k-points) on 16 vCPUs, summing to 77 s.", "BoltzTraP2, band interpolation and Boltzmann transport, 4 runs (8 atoms, 6 bands): from 6 s (40 irreducible k-points) to 9 s (531 irreducible k-points) on 4 vCPUs (AMD EPYC), summing to 29 s.", "Together these used 24 vCPU-minutes."]}}